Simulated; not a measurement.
{"formula": "SmMoO4", "space_group": "C2/c", "property": "relaxed structure and formation energy", "method": {"name": "r²SCAN+U (U = 2.7 eV on Mo)", "program": "our DFT code", "known_error": "On oxides and halides with a U in our tests, it missed measured formation enthalpies by 0.03 eV per atom and volumes by 1% on average. Its competing phases and elements may have used any of our builds. Put on one zero, their energies agreed within 0.13 meV per atom in nine of ten, but about one magnetic run in fifty ended in another state."}, "notes": ["A learned potential took the relaxation's first steps, and DFT finished it. No distortion of lower symmetry was looked for, except any that an order of spins or orbitals brings, so the crystal may be unstable against one.", "The hull is built from a list of measured and predicted phases of these elements, in the same method. Most of those were relaxed by a learned potential and then loosely by DFT, which in a few left the potential's cell as it was.", "The energies of the metals with a U, and of O₂, F₂ and Cl₂, each have a shift that is fitted to measured formation enthalpies.", "A label such as O1 counts that element's sites, in the structure's order.", "The formation energy is relative to rhombohedral Sm, Mo's fitted energy and O₂'s fitted energy.", "Sm is calculated as trivalent, with its 4f electrons held in the core, so their moment and levels are left out. Its PAW file is pslibrary's, regenerated with an added f projector that was set by agreement with VASP.", "Holding 4f in the core leaves false steps in formation energy from one lanthanide to the next. In our tests against measurement, and relative to La₂O₃, the sesquioxides in plain r²SCAN are bound too weakly by 0.4 eV for each Pr, 0.25 for Nd and 0.1 for Sm, and too strongly by up to 0.1 for Tb to Er and 0.2 for Tm. Gd's and Lu's, with 4f in the valence, are 0.15 and 0.2 too weak on that scale. The steps are smaller in alloys. The energy above the hull mostly cancels these steps. A frozen 4f shell overstates the lanthanides' contraction. In our r²SCAN tests against measured cells, insulators' volumes were typically 2% too large with Pr or Nd and 1 to 2% too small with Dy to Tm, against 0.5% too large with Y, La or Lu. Sm's empty 4f level may really lie below the conduction band, and narrow the gap.", "Its gap is called direct or indirect in the zone of the magnetic cell, which is twice as large as the crystal's primitive cell and folds its bands.", "The gap in r²SCAN+U may be too narrow, but a U on Mo or W can also open a gap in a crystal that is really a metal.", "r²SCAN+U can choose the wrong magnetic order, or give one to a crystal that really has none.", "A U can give moments to a compound with one d electron that really has none, as it does the metal SrVO₃, and VO₂, whose ions really pair."], "caution": "Some of these results are doubtful; see the notes after them.", "structure": {"cell": {"a": 7.058, "b": 11.204, "c": 5.105, "beta": 130.55}, "sites": [["Sm", "4e", 0, 0.1318, 0.25], ["Mo", "4e", 0, 0.5992, 0.25], ["O", "8f", 0.1423, 0.2952, 0.6426], ["O", "8f", 0.2378, 0.4661, 0.1985]], "relaxed_in": "r²SCAN+U (U = 2.7 eV on Mo)", "before_relaxation": {"source": "a calculated one from the Alexandria database", "space_group": "C2/c", "cell": {"a": 7.099, "b": 11.307, "c": 5.156, "beta": 130.11}, "sites": [["Sm", "4e", 0, 0.1325, 0.25], ["Mo", "4e", 0, 0.597, 0.25], ["O", "8f", 0.1433, 0.2949, 0.6429], ["O", "8f", 0.2374, 0.4669, 0.2078]]}}, "values": {"formation_energy_eV_per_atom": -2.881, "energy_above_hull_meV_per_atom": 0, "band_gap_eV": 1.06, "gap_is_direct": false, "least_direct_gap_eV": 1.07, "density_g_per_cm3": 6.72, "volume_Å3_per_atom": 12.78, "magnetic_order_without_4f_moments": "antiferromagnetic", "kind_of_order_is_decided_in_this_method": true, "net_moment_without_4f_moments_μB_per_formula_unit": 0.0, "dimensions_of_bonding": 3, "is_polar": false, "nearest_neighbours_Å": {"Mo–O": 1.85, "Sm–O": 2.35}, "neighbours": {"Sm": "8 O (2 at 2.35, 4 at 2.40 and 2 at 2.51 Å)", "Mo": "6 O (2 at 1.85, 2 at 1.90 and 2 at 2.38 Å)", "O1": "1 Mo at 1.85 Å and 2 Sm at 2.35 and 2.40 Å", "O2": "2 Mo at 1.90 and 2.38 Å and 2 Sm at 2.40 and 2.51 Å"}, "shortest_distances_of_other_pairs_Å": {"Mo–Mo": 3.38, "Sm–Mo": 3.55, "Sm–Sm": 3.78}, "lowest_mixture_of_other_formulas": [{"formula": "Sm2MoO6", "space_group": "C2/c", "share_of_atoms": 0.75, "formation_energy_eV_per_atom": -3.146, "structure_is_from": "the Materials Project"}, {"formula": "MoO2", "space_group": "P4_2/mnm", "share_of_atoms": 0.25, "formation_energy_eV_per_atom": -2.052, "structure_is_from": "the Materials Project"}], "energy_above_that_mixture_meV_per_atom": -9}, "notes_on_the_results": {"notes": ["Through its 8 O, Sm shares edges with 4 Sm and 4 Mo, and corners with 4 Mo. Through its 6 O, Mo shares edges with 4 Sm and 2 Mo, and corners with 4 Sm.", "Learned potentials relaxed some other structures of this formula and put them higher, and DFT didn't calculate them. The nearest is in space group I4_1/amd, and is estimated to lie about 90 meV per atom higher.", "The relaxed crystal is itself among the listed phases, one from Alexandria.", "Occupations of the d shells' natural orbitals, out of 1 for each spin, with U = 2.7 eV on Mo: Mo, majority 0.98, 0.38 × 2, 0.35, 0.33 and minority 0.37, 0.36, 0.31, 0.30, 0.22.", "The electrons with a U may settle in several states, and this is the lowest that a search found in this cell.", "A U works against bonds between atoms of Mo or W, and favours moments in their place. In our tests the U stretched the Mo–Mo pairs of four halides 0.6 to 0.7 Å beyond their measured lengths, which r²SCAN alone missed by 0.2 to 0.3. It stretched two other crystals' by 0.2, and left several as they were. In this crystal, atoms of Mo or W have moments, and their polyhedra share edges or faces. Not all such neighbours really bond. But if these do, their moments, their couplings and the gap may be false, and a form with shorter bonds may be more stable. An oxide may also seem much more stable than it is: of 36 with such moments, the U lowered the energy above the hull in 28, and by over 100 meV per atom in 11."]}, "run_times": {"relaxation_and_ground_state": ["The learned potential PET-OMat, first guess at the structure, which DFT may not use (12 atoms): 9 s on 4 vCPUs (AMD EPYC).", "Our DFT code, r²SCAN+U single point, 12 runs: from 12 s (12 atoms, 75 k-points, light settings) to 28 s (24 atoms, 18 k-points, spin-polarised, light settings) on 4 vCPUs (Intel Xeon), summing to 4.0 min.", "Our DFT code, r²SCAN+U single point, 10 runs (spin-polarised): from 4 s (24 atoms, 48 k-points, light settings) to 44 s (24 atoms, 128 k-points) on 16 vCPUs, summing to 2.9 min.", "Our DFT code, r²SCAN+U search for the lowest filling of the orbitals, 2 runs (spin-polarised, light settings): 32 s (24 atoms, 12 k-points) and 2.5 min (12 atoms, 3×3×3 k-mesh) on 4 vCPUs (Intel Xeon).", "Our DFT code, r²SCAN+U relaxation (12 atoms, 150 k-points, spin-polarised, 7 steps): 27 s on 16 vCPUs (Intel Xeon).", "Our DFT code, r²SCAN+U single point with band energies, 2 runs (24 atoms, 128 k-points, spin-polarised): 77 s (bands at 22 k-points) and 1.9 min (bands at 115 k-points) on 16 vCPUs (Intel Xeon).", "Together these used 2.2 vCPU-hours."]}}